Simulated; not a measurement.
{"formula": "ScFe4B4", "space_group": "P4_2/n", "property": "plasma frequency and Fermi velocity", "method": {"name": "r²SCAN", "program": "The DFT code and BoltzTraP2 26.3.1", "known_error": "In our tests on 28 metals, its plasma frequencies missed the measured ones by 13% in the median and were mostly too high, most of all in the magnets Fe and FeSn, at 1.7 and 2.6 times the measured."}, "notes": ["BoltzTraP2 interpolated the bands from 657 irreducible k-points. The sums over the Fermi surface are at 300 K, without spin–orbit coupling. The plasma frequency is Drude's, unscreened. All electrons are taken to have one mean free path λ, which isn't calculated. Correlations that make electrons heavier are left out.", "These are the figures of the magnetic order that is given, and can change much with that order.", "The remaining notes are on the crystal's structure and ground state.", "r²SCAN puts the magnetic metals Cr, Fe and Co too low in energy beside many of their compounds, so one that has been made can seem unstable, most of all where that element is among its competing phases.", "r²SCAN can give a metal moments that are too large, or that the real one lacks, and can choose the wrong order."], "values": {"plasma_frequency_eV": 1.21, "rms_fermi_velocity_1e5_m_per_s": 1.22, "resistivity_times_mean_free_path_1e-16_ohm_m2": 44.3, "lowest_plasma_frequency_eV": 1.15, "highest_plasma_frequency_eV": 1.33, "resistivity_times_mean_free_path_along_best_axis_1e-16_ohm_m2": 41.0, "resistivity_times_mean_free_path_along_worst_axis_1e-16_ohm_m2": 46.2}, "structure": {"origin_choice": 2, "cell": {"a": 6.82, "c": 3.89}, "sites": [["Sc", "2a", 0.25, 0.25, 0.25], ["Fe", "8g", 0.1174, 0.6262, 0.1309], ["B", "8g", 0.0603, 0.9226, 0.1367]], "relaxed_in": "r²SCAN", "starting_structure": "a calculated one from the Alexandria database"}, "ground_state": {"method": "r²SCAN", "program": "dft", "energy_above_hull_meV_per_atom": 131, "magnetic_order": "antiferromagnetic"}, "notes_on_the_results": {"notes": ["The plasma frequency is 1.15 eV in the ab plane and 1.33 along c, with a root mean square of 1.21. On their own k-mesh, these sums have 0.38 states per eV and atom at the Fermi level.", "The resistivity times λ is 46.2 × 10⁻¹⁶ Ω m² in the ab plane and 41.0 along c, with a harmonic mean of 44.3."]}, "run_times": {"this_property": ["r²SCAN single point with band energies, 12 runs (36 atoms, 256 k-points, spin-polarised): from 65 s (bands at 32 k-points) to 3.0 min (bands at 160 k-points) on 16 vCPUs, summing to 23 min.", "BoltzTraP2, band interpolation and Boltzmann transport, 4 runs (36 atoms): from 4 s (22 bands, 32 irreducible k-points) to 9 s (24 bands, 657 irreducible k-points) on 4 vCPUs (Intel Xeon), summing to 23 s.", "Together these used 6.0 vCPU-hours."]}}